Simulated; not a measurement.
{"formula": "In3SbSe6", "space_group": "P2_1/m", "property": "refractive index and optical absorption", "method": {"name": "r²SCAN+rVV10 by independent particles, moved to HSE06's gap, without excitons, local fields, phonons or spin–orbit coupling", "program": "dft", "known_error": "In our tests on 54 crystals with direct gaps over 1.2 eV, it missed the refractive index measured below the gap by 3% on average, while Abbe numbers were about a quarter too high, and absorption near the edge was often only half the measured."}, "notes": ["Local fields would lower the index and the absorption most for light polarised perpendicular to its layers. In our tests on four layered semiconductors, that index less the one within the layers was 0.2 to 0.6 too high, so a large birefringence may be half the real one, and a small one many times too small or of the wrong sign. If p, d or f levels of Sb form a band edge, spin–orbit coupling mixes them, which can brighten a weak or forbidden transition, though not one that parity forbids, and can shrink the spread between polarisations.", "The onsets share the error of HSE06's gap. In our tests on 150 semiconductors to which it gave 1 to 4 eV, HSE06 missed the measured gap by 0.3 eV on average, and was up to about 1 eV too narrow in ionic ones.", "Coordinates of k are in the reciprocal axes of the conventional cell.", "The remaining notes are on the crystal's structure and ground state.", "Without spin–orbit coupling, a narrow gap in r²SCAN+rVV10 of a compound of Sb, Te, Hg or Tl can be too wide as well as too narrow."], "caution": "The crystal's structure or ground state is in some doubt; see the notes after the results.", "values": {"refractive_index_at_long_wavelengths": 3.52, "electronic_permittivity": 12.4, "refractive_index_at_589_nm": 4.06, "refractive_index_at_589_nm_by_polarisation": {"nearly perpendicular to the bc plane": 3.74, "along b": 4.04, "at 8° from c": 4.4}, "birefringence_at_long_wavelengths": 0.344, "birefringence_at_589_nm": 0.66, "abbe_number": null, "onset_of_direct_absorption_at_1_per_μm_eV": 1.41, "onset_above_band_gap_eV": 0.27, "onset_of_direct_absorption_at_10_per_μm_eV": 1.63, "direct_absorption_at_589_nm_per_μm": 22, "efficiency_of_an_ideal_solar_cell_0.5_μm_thick_by_direct_absorption_percent": 25.4}, "structure": {"cell": {"a": 11.58, "b": 3.947, "c": 12.878, "beta": 118.8}, "sites": [["In", "2e", 0.0666, 0.25, 0.3834], ["In", "2e", 0.2673, 0.25, 0.0463], ["In", "2e", 0.6424, 0.25, 0.6897], ["Sb", "2e", 0.2742, 0.25, 0.763], ["Se", "2e", 0.0497, 0.25, 0.7762], ["Se", "2e", 0.3163, 0.25, 0.4353], ["Se", "2e", 0.4863, 0.25, 0.2578], ["Se", "2e", 0.6419, 0.25, 0.0564], ["Se", "2e", 0.8538, 0.25, 0.9033], ["Se", "2e", 0.8538, 0.25, 0.4183]], "relaxed_in": "r²SCAN+rVV10", "starting_structure": "a calculated one from the Alexandria database"}, "ground_state": {"method": "r²SCAN+rVV10", "program": "dft", "energy_above_hull_meV_per_atom": 50, "magnetic_order": "none"}, "notes_on_the_results": {"notes": ["Every transition is moved up by 0.32 eV, which makes the least direct gap 1.33 eV, as in HSE06. The band gap in HSE06 is 1.13 eV, and without phonons nothing is absorbed between the two.", "The transition across r²SCAN+rVV10's least direct gap, at a point near k = (0, 0.19, 0), is weak: its Kane energy 2|p|²/m is 0.38 eV, as a mean over polarisations. The first transition at that point whose mean Kane energy is 1 eV or more lies 0.22 eV higher.", "Some polarisation reaches 1 per μm at 1.34 eV, and at 1.52 eV all of them do, a spread of 0.18 eV. The first polarisation lies nearly perpendicular to the bc plane and the last at 3° from c, 77° apart.", "Up to 8 eV, the mean ε₂, smoothed, has a peak of 16 at 3.3 eV.", "Light of 589 nm lies above the direct gap, so the index there is the real part of a complex one, which we haven't tested and which can change fast with the wavelength. The mean index doesn't rise from 656 nm to 486, where it is 4.17 and 4.14, so it has no Abbe number.", "Sunlight (AM1.5G) offers 43.2 mA/cm² above the band gap of 1.13 eV, of which a film 500 nm thick on a mirror, with no reflection at its front, absorbs 33.2 by direct transitions. With only the radiative loss of a perfect absorber with that gap, a film's efficiency would be 25.4%.", "The remaining notes are on the crystal's structure and ground state.", "The crystal's relaxation moved far from the starting structure."]}, "run_times": {"this_property": ["HSE06 single point with band energies (20 atoms, 48 k-points, bands at 11 k-points): 91 s on 32 vCPUs (AMD EPYC).", "r²SCAN+rVV10 single point with independent-particle optics, 2 runs (20 atoms, 70 k-points): 35 s (1 k-point for the optics, 31 empty bands) and 11 min (94 empty bands) on 16 vCPUs (AMD EPYC).", "Together these used 4.0 vCPU-hours."]}}